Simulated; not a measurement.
{"material": "amorphous SiO₂/largely crystalline HfO₂ with an oxide layer of 50% Ba and 50% Tl, at 10.9×10¹⁴ cations/cm²", "family": "thinner and thicker dipole layers between amorphous silica and largely crystalline hafnia", "design": {"dopant": "Tl", "codopant": "Ba", "share": 50, "cations": 12}, "added_cations_1e14_per_cm2": {"Ba": 5.44, "Tl": 5.44}, "method": "Learned potentials made this structure. NEP89 quenched the two films, and PET-MAD relaxed them, and then, with every mass set to 25 u, melted the middle of the stack at 5000 K, held it at 3200 K for 4.5 ps, cooled it to 1400 K in 9 ps and then to 100 K, and relaxed it. r²SCAN at 500 eV (PAW, Γ point, dipole correction) then relaxed it for up to 12 steps, towards 0.12 eV/Å. Atoms tagged 0 stayed where the potentials put them, and those tagged 2 moved as one body. The undoped stacks' and crystalline oxides' values were calculated beforehand in the DFT code, with the same PAW files. A threshold shift is the vacuum step of a blank, which is the same stack with a layer of HfO₂, less this stack's. The blank's layer has as many cations as this one. What HSE06 adds to the blank is taken from a blank with eight. No cell was tested for whether bonds still join the silica to the hafnia.", "check_against_measurements": "At this dose the method failed its check. With La, Al and Y, mean shifts from the blank were 0.37 V off, where predicting no shift gives 0.29, though the three came out in the measured order. From the stack with no layer, which wasn't the check's zero, they were 0.20 V off. The measured values were interpolated or scaled from other doses, and the other elements and quantities are unchecked at this one. No measured shift was compared for Ba. No measured shift was compared for Tl.", "limits": "There is no silicon channel, gate metal or fixed charge, and the layer was put at the interface by hand. The potentials have no explicit long-range electrostatics. PET-MAD's energies favour large dipoles more than r²SCAN's do, so it probably exaggerates differences between layers. The slab's free faces can set its gap. The melt's height is fixed by an assumed volume for each oxide, which the added thickness mostly repeats.", "note": "This is one small glass. Its step scatters from glass to glass by 0.6 to 1.2 V, depending on the layer, so only the mean of many is a prediction. A state's shares are as the DFT code divides it among the atoms, and another division would give other shares.", "zero_of_the_shifts": "The blank only adds HfO₂ to HfO₂, which should shift nothing, yet its vacuum step lies 0.41 ± 0.05 V from that of the stack with no layer, for an unknown cause. So the zero of these shifts is unsure by about that much, and those from the blank were mostly more negative than the measured ones.", "threshold_shift_of_all_cells_V": {"mean": -1.543, "standard_error": 0.081, "cells": 124, "mean_from_the_stack_with_no_layer": -1.138}, "r2SCAN": {"vacuum_step_hafnia_less_silica_eV": -1.028, "slab_gap_eV": 2.924, "highest_filled_state_shares": {"O": 0.65, "Si": 0.0, "Hf": 0.02, "Tl": 0.31, "Ba": 0.03}, "lowest_empty_state_shares": {"O": 0.3, "Si": 0.01, "Hf": 0.02, "Tl": 0.6, "Ba": 0.08}, "threshold_shift_V": -0.04, "largest_force_left_eV_per_angstrom": 0.082, "dopants": {"Ba": {"effective_coordination_number": 5.08, "oxygen_bond_angstrom": 2.666, "share_of_its_oxygens_on_Si": 0.22, "share_of_its_oxygens_on_Hf": 0.74}, "Tl": {"effective_coordination_number": 1.99, "oxygen_bond_angstrom": 2.397, "share_of_its_oxygens_on_Si": 0.42, "share_of_its_oxygens_on_Hf": 0.5}}, "Si_O_Si_bridges": 47, "oxygens_on_one_Si": 3, "O_O_bonds": 0}, "structure_from_the_learned_potentials": {"cell_angstrom": [10.5, 10.5, 31.0], "elements": "O O Si O Si O Si O O O O Si O Si O O Si O O O O O O Si O O O O Si O O O Si Si Si O O Si O O Si O Si O O Si Si O O Si O Si Si O Si Si O O O O O O O O O O O Si O O Si Si Hf O O Hf O Hf Hf O O O O O O Hf O Hf O O O O O Hf Hf O Hf Hf O O Hf Hf O O Hf Hf Hf O O Hf O Hf O O O O O O Hf Hf O O O Hf O Hf O O O O O O O O O O O O Hf O O O Hf Hf Tl O Tl O Tl Tl Ba O Ba Ba O Ba O O O Ba Tl Tl Ba O O", "tags": "111000110001001010101111110011110111101001001100010100001011100110110101222222112212222211212222122111211211212111222212121211211121111121121121111111111111111111111", "positions_angstrom": [[6.892, 2.526, 10.356], [3.324, 5.552, 9.928], [0.569, 6.298, 10.91], [10.055, 2.446, 9.009], [4.059, 4.326, 6.059], [10.076, 6.903, 7.851], [3.294, 6.306, 11.337], [7.982, 1.226, 12.568], [9.13, 8.247, 5.972], [6.52, 6.773, 7.814], [8.006, 0.011, 5.904], [4.398, 8.88, 10.523], [5.602, 4.932, 5.993], [1.937, 6.441, 5.751], [1.096, 7.386, 9.821], [5.473, 0.71, 6.642], [6.188, 5.487, 12.018], [7.048, 4.171, 8.046], [7.207, 6.765, 12.233], [9.766, 10.467, 7.758], [8.796, 0.67, 10.292], [5.594, 7.994, 9.951], [3.726, 9.675, 9.3], [2.995, 0.629, 9.4], [4.753, 3.46, 9.388], [9.77, 6.88, 11.707], [3.003, 5.303, 5.213], [2.064, 6.485, 7.377], [8.892, 10.375, 12.906], [6.496, 4.395, 13.137], [1.953, 3.352, 9.403], [4.584, 5.874, 12.225], [3.913, 1.186, 6.486], [8.332, 7.634, 11.432], [6.323, 3.787, 9.5], [4.858, 9.887, 11.708], [1.803, 6.049, 11.993], [9.46, 9.825, 6.267], [6.472, 5.092, 10.468], [7.665, 1.368, 8.099], [1.809, 9.397, 6.009], [8.094, 7.749, 9.829], [6.841, 5.403, 6.991], [6.835, 9.361, 8.018], [8.352, 9.08, 12.11], [0.387, 3.259, 10.193], [6.793, 7.977, 8.873], [0.389, 10.054, 5.484], [3.007, 0.001, 5.776], [4.064, 0.791, 12.051], [3.948, 2.685, 5.767], [3.31, 4.155, 9.08], [1.074, 7.456, 8.212], [0.328, 6.162, 5.446], [9.141, 1.09, 8.774], [9.542, 6.713, 6.324], [2.502, 0.477, 12.565], [3.537, 4.511, 7.54], [3.802, 1.436, 10.578], [4.293, 10.13, 18.335], [0.188, 4.892, 10.272], [3.166, 1.264, 7.931], [1.465, 8.93, 7.572], [1.022, 2.435, 11.522], [3.349, 7.904, 11.232], [2.218, 7.992, 5.247], [10.476, 0.146, 12.449], [8.2, 1.974, 11.125], [8.254, 5.712, 6.211], [1.51, 0.348, 10.075], [6.946, 0.243, 7.148], [1.205, 0.834, 11.622], [9.88, 8.919, 25.349], [2.876, 2.422, 23.78], [8.125, 4.826, 25.776], [8.129, 1.012, 24.261], [9.874, 2.424, 23.778], [4.627, 1.012, 24.264], [1.082, 5.518, 19.96], [8.159, 1.244, 22.15], [2.877, 7.67, 23.764], [1.128, 10.064, 25.781], [5.637, 8.868, 20.45], [8.131, 10.068, 25.782], [9.878, 5.142, 23.961], [6.379, 8.921, 25.353], [6.377, 10.396, 23.972], [1.13, 6.257, 24.244], [4.887, 3.646, 21.409], [7.85, 3.511, 21.033], [4.625, 10.067, 25.787], [8.062, 8.777, 21.541], [9.883, 7.67, 23.761], [2.879, 3.675, 25.362], [6.378, 3.678, 25.357], [8.126, 2.382, 25.733], [3.111, 2.71, 21.669], [9.876, 3.676, 25.36], [9.88, 10.396, 23.965], [2.908, 9.596, 21.063], [4.584, 0.022, 20.228], [8.41, 5.164, 20.05], [4.629, 2.38, 25.737], [1.065, 4.957, 18.112], [6.506, 7.476, 21.567], [1.128, 1.011, 24.26], [9.74, 2.485, 21.604], [1.129, 6.656, 22.082], [1.128, 7.621, 25.72], [9.76, 7.753, 21.683], [1.128, 4.82, 25.778], [2.74, 9.026, 17.312], [10.203, 4.298, 20.896], [0.256, 9.28, 21.0], [6.378, 5.143, 23.956], [8.131, 7.628, 25.715], [6.373, 2.423, 23.777], [2.88, 5.14, 23.964], [2.85, 7.704, 21.603], [8.129, 6.261, 24.242], [8.832, 10.202, 14.484], [4.63, 4.824, 25.778], [8.192, 6.276, 22.124], [2.878, 8.918, 25.352], [1.164, 1.59, 22.064], [10.121, 3.87, 16.876], [1.124, 2.377, 25.734], [4.579, 6.742, 22.047], [8.929, 2.835, 15.589], [4.606, 4.203, 16.887], [6.38, 7.673, 23.763], [10.292, 5.343, 15.611], [1.15, 2.67, 16.47], [3.012, 1.539, 20.023], [1.411, 10.221, 18.354], [8.646, 4.452, 18.248], [4.632, 7.627, 25.715], [2.411, 4.244, 20.705], [6.362, 2.334, 21.635], [2.878, 10.395, 23.968], [9.81, 6.713, 19.926], [4.622, 1.134, 22.156], [4.628, 6.259, 24.243], [1.282, 0.29, 20.228], [6.027, 8.384, 17.664], [1.31, 8.072, 16.338], [9.646, 7.416, 16.852], [9.247, 3.176, 11.254], [6.577, 5.053, 16.179], [4.939, 9.483, 14.534], [9.111, 4.447, 13.526], [6.169, 1.268, 19.957], [0.655, 0.471, 15.336], [2.426, 5.773, 15.953], [10.107, 1.444, 19.959], [4.493, 5.265, 19.258], [2.53, 6.966, 19.807], [4.022, 7.455, 17.198], [4.875, 1.495, 13.201], [3.421, 2.015, 17.358], [7.205, 1.366, 15.395], [4.215, 3.587, 13.88], [8.233, 10.276, 19.597], [3.113, 10.276, 15.844], [6.74, 6.302, 19.92]]}, "structure_after_r2SCAN": {"cell_angstrom": [10.5, 10.5, 31.0], "elements": "O O Si O Si O Si O O O O Si O Si O O Si O O O O O O Si O O O O Si O O O Si Si Si O O Si O O Si O Si O O Si Si O O Si O Si Si O Si Si O O O O O O O O O O O Si O O Si Si Hf O O Hf O Hf Hf O O O O O O Hf O Hf O O O O O Hf Hf O Hf Hf O O Hf Hf O O Hf Hf Hf O O Hf O Hf O O O O O O Hf Hf O O O Hf O Hf O O O O O O O O O O O O Hf O O O Hf Hf Tl O Tl O Tl Tl Ba O Ba Ba O Ba O O O Ba Tl Tl Ba O O", "tags": "111000110001001010101111110011110111101001001100010100001011100110110101222222112212222211212222122111211211212111222212121211211121111121121121111111111111111111111", "positions_angstrom": [[6.942, 2.552, 10.396], [3.351, 5.554, 9.928], [0.592, 6.31, 10.898], [10.055, 2.446, 9.009], [4.059, 4.326, 6.059], [10.076, 6.903, 7.851], [3.329, 6.276, 11.352], [8.11, 1.25, 12.62], [9.13, 8.247, 5.972], [6.52, 6.773, 7.814], [8.006, 0.011, 5.904], [4.403, 8.841, 10.516], [5.602, 4.932, 5.993], [1.937, 6.441, 5.751], [1.117, 7.402, 9.817], [5.473, 0.71, 6.642], [6.272, 5.541, 12.04], [7.048, 4.171, 8.046], [7.19, 6.896, 12.212], [9.766, 10.467, 7.758], [8.801, 0.669, 10.292], [5.574, 7.945, 9.921], [3.731, 9.641, 9.293], [3.045, 0.614, 9.394], [4.786, 3.482, 9.404], [9.787, 6.894, 11.686], [3.003, 5.303, 5.213], [2.064, 6.485, 7.377], [9.063, 10.435, 12.985], [6.68, 4.503, 13.182], [1.964, 3.364, 9.386], [4.631, 5.839, 12.238], [3.913, 1.186, 6.486], [8.373, 7.718, 11.453], [6.36, 3.805, 9.527], [4.896, 9.844, 11.69], [1.819, 6.028, 11.984], [9.46, 9.825, 6.267], [6.534, 5.108, 10.495], [7.665, 1.368, 8.099], [1.809, 9.397, 6.009], [8.097, 7.848, 9.853], [6.841, 5.403, 6.991], [6.835, 9.361, 8.018], [8.496, 9.12, 12.219], [0.394, 3.269, 10.193], [6.793, 7.977, 8.873], [0.389, 10.054, 5.484], [3.007, 0.001, 5.776], [4.182, 0.788, 12.014], [3.948, 2.685, 5.767], [3.332, 4.155, 9.085], [1.074, 7.456, 8.212], [0.328, 6.162, 5.446], [9.141, 1.09, 8.774], [9.542, 6.713, 6.324], [2.62, 0.564, 12.57], [3.537, 4.511, 7.54], [3.901, 1.41, 10.535], [4.966, 10.211, 18.306], [0.202, 4.91, 10.251], [3.166, 1.264, 7.931], [1.465, 8.93, 7.572], [1.107, 2.5, 11.528], [3.366, 7.875, 11.258], [2.218, 7.992, 5.247], [10.608, 0.191, 12.439], [8.251, 1.973, 11.154], [8.254, 5.712, 6.211], [1.569, 0.388, 10.089], [6.946, 0.243, 7.148], [1.314, 0.904, 11.627], [10.657, 9.102, 25.239], [3.653, 2.604, 23.67], [8.902, 5.008, 25.665], [8.906, 1.194, 24.15], [10.652, 2.607, 23.667], [5.404, 1.194, 24.153], [1.832, 5.723, 19.876], [8.952, 1.406, 22.041], [3.654, 7.852, 23.654], [1.905, 10.246, 25.671], [5.781, 8.779, 20.697], [8.908, 10.251, 25.671], [10.656, 5.325, 23.851], [7.156, 9.103, 25.243], [7.154, 10.579, 23.861], [1.907, 6.44, 24.133], [5.66, 3.701, 21.162], [8.58, 3.652, 20.911], [5.402, 10.25, 25.676], [8.661, 8.886, 21.217], [10.66, 7.853, 23.651], [3.656, 3.858, 25.252], [7.155, 3.861, 25.247], [8.903, 2.565, 25.622], [3.866, 2.881, 21.559], [10.654, 3.859, 25.249], [10.657, 10.579, 23.855], [3.432, 9.79, 21.036], [5.209, 0.132, 20.21], [9.146, 5.333, 19.961], [5.406, 2.563, 25.627], [1.745, 5.105, 18.018], [7.199, 7.552, 21.478], [1.905, 1.193, 24.149], [10.491, 2.701, 21.501], [1.909, 6.946, 21.914], [1.905, 7.804, 25.609], [10.47, 7.968, 21.542], [1.906, 5.002, 25.667], [3.416, 9.19, 17.204], [10.933, 4.536, 20.841], [0.705, 9.593, 20.766], [7.155, 5.326, 23.845], [8.908, 7.81, 25.604], [7.15, 2.605, 23.666], [3.657, 5.323, 23.853], [3.784, 7.873, 21.462], [8.906, 6.443, 24.131], [9.127, 10.322, 14.567], [5.407, 5.007, 25.667], [8.957, 6.459, 22.021], [3.655, 9.101, 25.241], [1.909, 1.771, 21.954], [10.768, 3.971, 16.808], [1.901, 2.56, 25.624], [5.35, 6.65, 22.024], [9.462, 2.964, 15.587], [5.106, 4.374, 16.666], [7.157, 7.856, 23.652], [10.933, 5.389, 15.473], [1.674, 2.641, 16.42], [3.755, 1.686, 19.926], [2.124, 10.417, 18.262], [9.351, 4.581, 18.184], [5.409, 7.809, 25.604], [3.14, 4.406, 20.602], [7.14, 2.404, 21.518], [3.655, 10.577, 23.858], [10.55, 6.903, 19.805], [5.359, 1.28, 22.063], [5.406, 6.442, 24.132], [1.961, 0.484, 20.139], [6.683, 8.586, 17.558], [1.907, 8.306, 16.261], [10.258, 7.447, 16.744], [9.323, 3.162, 11.248], [6.942, 5.353, 15.888], [5.656, 9.755, 14.434], [9.473, 4.484, 13.516], [6.928, 1.188, 19.938], [1.176, 0.426, 15.248], [3.011, 5.981, 15.828], [10.864, 1.751, 19.812], [5.232, 5.353, 19.128], [3.349, 7.107, 19.687], [4.709, 7.637, 16.98], [5.083, 1.49, 13.093], [3.953, 2.147, 17.294], [7.701, 1.598, 15.602], [4.424, 3.526, 13.9], [9.096, 10.49, 19.372], [3.737, 10.452, 15.748], [7.445, 6.436, 19.814]]}, "run_times": ["melt and quench of 2 cells with the learned potential PET-MAD, 64 runs (165 atoms): 3,746 to 5,618 s each on 4 vCPUs (AMD EPYC).", "r²SCAN relaxation, 124 runs (165 atoms): 135 to 843 s each on 16 vCPUs (AMD EPYC, Intel Xeon).", "HSE06 single point, 4 runs (165 atoms): 507 to 550 s each on 16 vCPUs (AMD EPYC)."]}